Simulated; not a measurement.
{"formula": "Cs2HfF6", "space_group": "P-3m1", "property": "point defect", "of": {"defect": "interstitial Cs"}, "method": {"name": "r²SCAN supercell at one k-point, searched from several starting structures in PBEsol, corrected for its size, and set against HSE06's band edges", "program": "VASP 6.6.1, with our DFT code for the band edges and the permittivity, and pydefect 0.10.1 for the correction"}, "notes": ["Charges from +1 to −1 were calculated, in a supercell of 54 atoms whose images lie 10.0 Å apart. There, at one mean-value k-point, away from Γ, VASP relaxed seven defect structures with PBEsol, and then, with r²SCAN, the best at each charge that the defect held. A relaxation stops, often at its first step in the second functional, once it is predicted to gain under 4 meV more in the first or 8 meV in the second, and that gain is counted. One that runs out of steps may have up to 50 meV left. The size correction (after Kumagai and Oba) uses a static permittivity of 7.2 to 7.5 by axis.", "The band edges are HSE06's, by our DFT code, 9.6 eV apart. Aligned by the mean electrostatic potential, HSE06's valence-band top lies 1.04 eV below r²SCAN's, and its conduction-band bottom 0.27 eV above r²SCAN's, whose gap is 8.27 eV with the supercell's settings. These values leave out spin–orbit coupling, which narrows the ground state's gap by 0.06 eV. Unless it is said below, a deep level stays put while those edges move, so its depth changes by that edge's shift.", "The remaining notes are on the crystal's structure and ground state.", "The gap of a halide in r²SCAN is typically 25 to 35% too narrow, by our tests."], "caution": "Some of these results are doubtful; see the notes after them.", "values": {"stable_charges": null, "transition_levels": null, "formation_energy_with_fermi_level_at_valence_band_top_eV": null, "formation_energy_with_fermi_level_in_mid_gap_eV": null}, "structure": {"cell": {"a": 6.382, "c": 4.982}, "sites": [["Cs", "2d", "1/3", "2/3", 0.3033], ["Hf", "1a", 0, 0, 0], ["F", "6i", 0.1514, 0.8486, 0.7778]], "relaxed_in": "r²SCAN", "starting_structure": "a measured one from the Crystallography Open Database"}, "ground_state": {"method": "r²SCAN", "program": "our DFT code", "energy_above_hull_meV_per_atom": 0, "magnetic_order": "none"}, "notes_on_the_results": {"notes": ["The defect's levels aren't settled, since at a charge of −1 the whole cell rearranged. Started from the same rearrangement, the perfect supercell gains nothing that matters in PBEsol, so the rearrangement is the defect's own, and reaches too far for this cell.", "The study goes on without counting those runs of the defect, so none of the numbers below is settled. That leaves no calculated state at a charge of −1, though one there may be stable. It may lie far lower, so any formation energy below may be far too high, and any charge beyond those that were calculated is a guess. As the Fermi level rises through the gap, the defect's charge goes from +1 to 0. (+1/0) lies 8.61 eV above the valence-band top and 0.97 eV below the conduction-band bottom. A missing state could only deepen the donor level.", "At a charge of +1, it has 6 F at 2.69 to 3.20 Å, and one F atom has moved 1.7 Å away from it. At a charge of 0, with one unpaired electron and 81% of the atoms' spin on one Hf, it has 7 F at 2.79 to 3.15 Å, 1 Hf at 3.28 Å and 1 Cs at 3.37 Å, and one F atom has moved 2.1 Å away from it.", "Formation energy, not settled: −0.06 eV with the Fermi level in mid-gap (−4.85 eV at the valence-band top and 3.76 eV at the conduction-band bottom), under the conditions of growth that favour the defect most, with a chemical potential, counted from the element at 0 K, of −0.20 eV for Cs, in equilibrium with elemental Hf and solid CsF from the Materials Project. Under the conditions that favour it least, it costs 5.10 eV more. Where the energy is below zero, the defect would form until it had moved the Fermi level.", "At a charge of 0 the defect can capture a hole from the valence-band top, which frees 8.61 eV. Its luminescence isn't settled, since its levels aren't, so these numbers are only for information. The atoms then move, by 11.2 amu^½ Å in mass-weighted distance, and give 1.82 eV to phonons, so the emission peaks at 6.79 eV. Of that relaxation, 0.58 eV is the correction for the cell's size, mostly for the ions' polarisation beyond it. The motion and its forces are only those within the cell. By the forces that set off that motion, the phonons' mean energy is 42 meV, and so the Huang–Rhys factor is 44. That makes the band 0.65 eV wide at half its height in the cold, and 0.79 eV at 300 K. The two states' parabolas cross 6.3 eV up, which is the classical barrier to capture without light. Any error in HSE06's gap passes into these energies.", "At a charge of −1 at least one starting structure didn't settle, or rearranged the whole cell, and is left out.", "These further numbers aren't settled. A state at a charge of −1 isn't counted, since the whole cell rearranged. If it is counted, then by r²SCAN's own states, at +1, 0 and −1, the uncounted state at a charge of −1 misses being stable by 0.09 eV.", "Only its likeliest places were calculated, so a lower one may have been missed. At a charge of 0 it has pushed one F so far that it may have taken that atom's site, and left that atom as the interstitial. The two may then cost less apart. Only the nearest neighbours are listed, so longer bonds may be left out.", "The remaining notes are on the crystal's structure and ground state.", "Learned potentials relaxed some other structures of this formula and put them higher, and DFT didn't calculate them, so one may still be lower."], "on_the_method": {"known_error": "This sort of defect wasn't checked systematically, but donors' levels deeper than 0.1 eV were 0.4 eV from measured ones on average, and anion vacancies' 0.6 eV; formation energies were 0.5 eV off for Schottky and Frenkel pairs, nearly all in halides, and a like calculation of neutral oxygen vacancies was 0.8 eV off."}}, "run_times": {"this_property": ["Our DFT code, r²SCAN single point (9 atoms, 60 k-points): 3 s on 4 vCPUs (Intel Xeon Platinum 8488C).", "Our DFT code, HSE06 single point with band energies (9 atoms, 36 k-points, bands at 2 k-points): 36 s on 16 vCPUs (Intel Xeon).", "Our DFT code, r²SCAN single point with band energies (9 atoms, 150 k-points, bands at 4 k-points): 8 s on 4 vCPUs (Intel Xeon 6975P-C).", "Our DFT code, r²SCAN DFPT Γ-point phonons, permittivity and Born charges with their ground state (9 atoms, 60 k-points, further k-points of its own for the field's response): 32 s on 4 vCPUs (AMD EPYC).", "pydefect, finite-size charge corrections, 9 runs: 2 to 3 s each on 4 vCPUs (AMD EPYC), summing to 24 s.", "Its runs, timed or not, include those on the perfect crystal, and any on an element, but not those behind its hull of competing phases."]}}